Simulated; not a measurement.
{"step": "Al(C2H5)(acac)* → Al(C2H5)* + acac*", "abbreviations": {"acac": "acetylacetonate, C5H7O2"}, "face": "CoAl(110)", "about": "Part of a network of reactions for the thermal atomic layer deposition of CoAl on itself. The slab was cut from the crystal at rev-vdW-DF2's lattice (a = 2.839 Å), and is 6.2 Å thick, with its lowest 50% of atoms held and Al and Co outermost. It's the face that NiAl and RhAl have lowest in rev-vdW-DF2, and its surface energy is 5% above that of CoAl's own lowest, (210), at the middle of the film's range of chemical potentials. In rev-vdW-DF2's tests of this slab with Cl, CO and an adatom, a finer k-mesh than the energies' moved an energy of adsorption by up to 0.02 eV (0.8%), a wider cell (where the site was the same) by 0.006 eV (0.3%), and more held layers by 0.04 eV (1.9%), where the percentages are of those energies' mean size. The clean slab has no moment in rev-vdW-DF2, but r²SCAN+rVV10 has a magnetic state that is 41 meV an atom lower, which isn't used.", "method": "Plane-wave PAW DFT in our DFT code. rev-vdW-DF2 made the structures and vibrations, from starts that learned potentials proposed, and r²SCAN+rVV10, optB88-vdW and RPBE are single points on those structures. optB88-vdW is close kin to rev-vdW-DF2, so their agreement shows little, and RPBE has no dispersion, so it binds large fragments too weakly. A star marks what is adsorbed. Each fragment is alone in its cell on a clean face, where a film that grows is crowded and rough. Energies are electronic, with no zero-point energy unless they say so. The slab is Al56Co56, with its lowest 56 atoms held, in a cell of 1.60 nm² by 25 Å, with a dipole correction. Its k-mesh is 2×2 shifted for structures and 2×2 shifted for energies, which are extrapolated from a Gaussian smearing of 0.2 eV. Each energy had a search for lower electronic states. rev-vdW-DF2's also tested for a magnet, and the other methods have spin only where it found one. Wavenumbers are with the slab held still, so by the reduced mass the stretch of a bond to one of its atoms is too low, by up to about half where that atom is much the lighter. Reactants and products are each at their lowest found, and apart, from runs that aren't among those timed here. Atoms count as bonded within 1.22 times the sum of their covalent radii plus 0.1 Å, and hollows of different stacking aren't told apart.", "search": "The learned potential PET-MAD began 32 scans, and refined the lowest, which it also tried at 24 other places. Another learned potential climbed from 32 copies of the lowest tops. DFT tried 3 of the lowest paths, and a lower one may exist. Moves between sites and conformers are taken to be faster than the step. One calculator jumped between all these structures, which is the likely cause of any warning on its trajectory's energy.", "known_errors": ["Against 15 barriers of small molecules on Ru, Rh, Ir and NiAl, derived from measurements (three are those of functionals that match molecular beams, one of them RPBE), the mean absolute error was 0.41 eV (46% of the mean size) in rev-vdW-DF2, 0.50 (55%) in r²SCAN+rVV10, 0.35 (39%) in optB88-vdW and 0.16 (18%) in RPBE. On average rev-vdW-DF2 put the 7 from the gas 0.56 eV (77%) too low, the 5 splittings on the surface 0.29 eV (31%) too low and the 3 recombinations 0.28 eV (22%) too high. In rev-vdW-DF2, 29 differences between them of over 0.2 eV (0.87 on average) were 58% off, and 86% had the right sign. So rev-vdW-DF2 missed our pass mark (0.2 eV and 25%, with differences under 50% off and 85% right in sign). RPBE met it. Trends between faces are barely tested. No measured case had a halogen, a precursor or a large ligand, or was on Mo or a silicide.", "In all 26 whole reactions that were checked against tabulated enthalpies (of metal halides, carbonyls and RuO₄), all four methods put the way from the gaseous precursor to the film too far uphill, by a mean 1.6 to 1.9 eV a molecule (47% to 57% of the mean size). Their spread doesn't show this error, and how it's shared among the steps is unknown.", "A random 162 steps were searched again on PET-MAD alone, about three times as hard and from another seed. In rev-vdW-DF2 its top was over 0.1 eV lower (about 14% of a typical barrier) in 24, and that much higher in 11. Only 10 of the lower ones were converged saddles that lead to the products, and those were at most 0.5 eV lower.", "As a test of the program alone, VASP made r²SCAN+rVV10 single points on the same structures for 1099 steps of smaller fragments without spin. Its barriers differed from our DFT code's by a mean 0.004 eV (0.6% of their mean size), and by at most 0.03."], "outcome": "The top is a saddle that was converged on DFT's forces, with a negative curvature along its mode. DFT relaxations from its two sides gave the structures before and after it. Those could stop at 0.05 eV/Å, so either may be a shelf and no true minimum. It's the highest point of a path of several stages, not all of which DFT followed.", "top_above_the_reactants_eV": {"rev-vdW-DF2": 0.79, "r²SCAN+rVV10": 0.83, "optB88-vdW": 0.87, "RPBE": 0.86, "range": "0.08 eV, 10% of their mean size (0.08 eV without RPBE)"}, "reaction_energy_eV": {"rev-vdW-DF2": 0.53, "r²SCAN+rVV10": 0.4, "optB88-vdW": 0.66, "RPBE": 0.38, "range": "0.28 eV, 57% of their mean size (0.26 eV without RPBE)", "signs": "agree"}, "rates": {"about": "By transition-state theory, at kT/h over the highest in free energy of the top and the two sides, with no tunnelling, diffusion or count of equivalent paths. Where two fragments meet, a constant is per site, and is to be multiplied by both coverages. The adsorbate's atoms vibrate harmonically on a rigid slab, with imaginary modes and those under 50 cm⁻¹ raised to that, which understates the entropy of what is loosely bound.", "°C": [200, 300, 400], "forward": {"rev-vdW-DF2_zero_point_change_to_the_top_eV": -0.03, "rev-vdW-DF2_prefactor_over_the_top_at_300_°C_per_s": "1.7e+13", "log10_rate_constant_per_s": {"rev-vdW-DF2": [5.0, 6.5, 7.6], "r²SCAN+rVV10": [4.6, 6.2, 7.3], "optB88-vdW": [4.2, 5.8, 7.0], "RPBE": [4.3, 5.9, 7.1], "range": [0.8, 0.7, 0.6], "range_without_RPBE": [0.8, 0.7, 0.6]}}, "backward": {"rev-vdW-DF2_zero_point_change_to_the_top_eV": -0.01, "rev-vdW-DF2_prefactor_over_the_top_at_300_°C_per_s": "4.3e+12", "log10_rate_constant_per_s": {"rev-vdW-DF2": [9.9, 10.4, 10.7], "r²SCAN+rVV10": [8.1, 8.9, 9.5], "optB88-vdW": [10.4, 10.8, 11.1], "RPBE": [7.7, 8.5, 9.2], "range": [2.7, 2.3, 1.9], "range_without_RPBE": [2.3, 1.9, 1.6]}}}, "in_rev-vdW-DF2": {"apart": {"Al(C2H5)(acac)*": "Al to 2 Al and 1 Co; C to 1 Al and 1 Co; O to 1 Al (×2); C to 1 Co (×2)", "Al(C2H5)*": "Al to 2 Al and 2 Co", "acac*": "C to 1 Co (×2); O to 1 Al and 1 Co (×2); C to 1 Al and 1 Co"}, "along_the_path": {"before": {"eV_against_the_top_on_the_structures_mesh": -0.46, "parting_Al1–O22_Å": 1.88, "bonded": "Al to 2 Al and 1 Co; C to 1 Co (×3); O to 2 Al and 1 Co; O to 1 Al"}, "top": {"eV_against_the_top_on_the_structures_mesh": 0.0, "parting_Al1–O22_Å": 2.37, "bonded": "Al to 2 Al and 2 Co; C to 1 Co (×3); O to 2 Al and 1 Co; O to 2 Al"}, "after": {"eV_against_the_top_on_the_structures_mesh": -0.01, "parting_Al1–O22_Å": 2.75, "bonded": "Al to 2 Al and 2 Co; C to 1 Co (×3); O to 2 Al and 1 Co; O to 2 Al"}}, "at_the_top": {"bonds_to_the_slab_Å": {"Al1–Co(s)": [2.39, 2.46], "Al1–Al(s)": [2.69, 2.79], "C13–Co(s)": [1.99], "O14–Co(s)": [1.98], "O14–Al(s)": [2.03, 2.17], "C15–Co(s)": [2.12], "C17–Co(s)": [2.0], "O22–Al(s)": [2.01, 2.12]}, "own_bonds_Å": {"Al1–C2": 1.97, "C2–C5": 1.54, "C9–C13": 1.5, "C13–O14": 1.38, "C13–C15": 1.47, "C15–C17": 1.44, "C17–C18": 1.51, "Al1–O22": 2.37, "C17–O22": 1.44}, "bader_charge_e": -1.02, "bader_charges_e": {"Al1": 1.65, "C2": -0.67, "C5": 0.04, "C9": 0.03, "C13": 0.39, "O14": -1.29, "C15": -0.2, "C17": 0.29, "C18": 0.04, "O22": -1.37}, "work_function_eV": {"clean": 5.01, "with_it": 4.33}, "d_band_centre_of_the_bonded_atoms_when_clean_eV": -0.72, "largest_move_of_a_slab_atom_Å": 0.28, "wavenumbers_cm-1": "31 46 63 79 96 103 132 138 186 200 214 226 230 244 254 266 285 300 362 379 417 446 491 553 593 604 633 731 797 890 900 925 928 976 985 1003 1016 1054 1157 1162 1206 1212 1223 1348 1354 1361 1384 1391 1413 1417 1422 1424 1447 1454 2906 2912 2919 2921 2958 2969 2976 2983 2988 2993 3012 3016", "structure_Å": "Al1 0.00 0.00 1.78; C2 -0.14 0.04 3.74; H3 -1.11 0.47 4.01; H4 0.63 0.73 4.12; C5 0.03 -1.35 4.38; H6 -0.07 -1.32 5.47; H7 -0.73 -2.06 4.01; H8 1.01 -1.79 4.15; C9 0.95 -4.94 2.86; H10 1.66 -5.77 2.97; H11 -0.04 -5.34 2.63; H12 0.91 -4.40 3.83; C13 1.40 -4.00 1.78; O14 0.43 -3.14 1.30; C15 2.76 -3.43 1.84; H16 3.45 -4.07 2.41; C17 3.12 -2.03 1.83; C18 4.12 -1.55 2.86; H19 3.61 -1.39 3.82; H20 4.92 -2.28 3.00; H21 4.59 -0.59 2.56; O22 2.11 -1.06 1.55; Al(s) 1.03 -1.72 -0.02; Al(s) -1.35 1.60 -0.07; Co(s) 0.95 0.81 -0.26; Co(s) -1.26 -0.85 -0.16; Co(s) 1.09 -4.29 -0.17; Al(s) -1.31 -3.34 0.02; Co(s) 3.50 -2.71 -0.01; Al(s) 3.27 -0.09 0.05"}}, "notes": ["Whatever has over nine atoms other than H is in a wider cell than the rest. Each energy is taken against its own cell's clean slab."], "doubts": ["Some of these results are doubtful; see the notes after them."], "notes_on_the_results": {"doubts": ["Al(C2H5)(acac)* had the program's warning on its electronic state: unconfirmed nonmagnetic state.", "On a rigid slab the saddle has no imaginary mode, so its lowest one is left out of the rates."]}, "run_times": ["a search for a fragment's poses with the learned potential PET-MAD (134 atoms): 1,547 s on 16 vCPUs (Intel Xeon).", "a search for a step's saddles with the learned potential PET-MAD (134 atoms): 2,303 s on 16 vCPUs (AMD EPYC).", "rev-vdW-DF2 search for a saddle and its ends in our DFT code, with the learned potential PET-MAD choosing the steps (134 atoms): 2,779 s on 16 vCPUs (AMD EPYC).", "rev-vdW-DF2 relaxation of a slab in our DFT code (112 atoms): 90 s on 16 vCPUs (AMD EPYC).", "rev-vdW-DF2 single point on a slab in our DFT code, with a search for lower electronic states, 3 runs (112 to 134 atoms): 39 to 4,854 s each on 16 vCPUs (AMD EPYC, Intel Xeon).", "r²SCAN+rVV10 single point on a slab in our DFT code, with a search for lower electronic states, 2 runs (112 to 134 atoms): 224 to 229 s each on 16 vCPUs (AMD EPYC).", "optB88-vdW single point on a slab in our DFT code, with a search for lower electronic states, 2 runs (112 to 134 atoms): 55 to 59 s each on 16 vCPUs (AMD EPYC).", "RPBE single point on a slab in our DFT code, with a search for lower electronic states, 2 runs (112 to 134 atoms): 37 to 117 s each on 16 vCPUs (AMD EPYC, Intel Xeon).", "searches for saddles and their ends with a learned potential, and not DFT (134 atoms): 12 s on one shared H100.", "rev-vdW-DF2 force constants of an adsorbate by finite differences in our DFT code, 4 runs (134 atoms): 730 to 1,072 s each on 16 vCPUs (AMD EPYC, Intel Xeon)."]}